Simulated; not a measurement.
{"formula": "La3Ir", "space_group": "Cmcm", "property": "magnetic moments under pressure", "method": {"name": "r²SCAN, from cells of slightly less and more volume with the shape and atoms relaxed, at 0 K", "program": "dft", "known_error": "In our tests of r²SCAN on three strongly magnetic metals, the net moment's fall with pressure was within 12% of the measured one in two of them, but three times too small in YFe₂, and in 29 crystals whose d ln m/d ln V was 1 or more, another meta-GGA found no magnetic order in half, and typically differed by a factor of two in the rest."}, "notes": ["The values leave out spin–orbit coupling."], "caution": "Some of these results are doubtful; see the notes after them.", "structure": {"cell": {"a": 3.965, "b": 12.541, "c": 10.279}, "sites": [["La", "4c", 0, 0.0911, 0.25], ["La", "8f", 0, 0.3557, 0.0708], ["Ir", "4c", 0, 0.7622, 0.25]], "relaxed_in": "r²SCAN", "starting_structure": "a calculated one from the Alexandria database"}, "values": {"log_moment_slope_with_log_volume": 5.24, "hydrostatic_bulk_modulus_GPa": 24.4}, "ground_state": {"method": "r²SCAN", "program": "dft", "energy_above_hull_meV_per_atom": 49, "magnetic_order": "ferromagnetic", "kind_of_order_is_decided_in_this_method": false}, "notes_on_the_results": {"notes": ["With 2% less and more volume (steps of 0.02 in ln V), and the shape and atoms relaxed, in the same magnetic order, the pressure changes by +0.51 and −0.47 GPa, which is a bulk modulus of 24.4 GPa. Each 1% of volume changes a by 0.07%, b by 0.54% and c by 0.38%.", "The integral of the spin density's size, which is 0.27 μB per atom, changes by −12.68% when squeezed and by +8.29% when stretched, so d ln m/d ln V is 5.24. The net moment changes by −0.044 and +0.045 μB per formula unit.", "Its elastic constants didn't settle whether the structure is mechanically stable, and these results are for it with its symmetry kept.", "The remaining notes are on the crystal's structure and ground state.", "The crystal lies 49 meV per atom above another structure of this formula, one from the Materials Project in space group Pnma.", "The magnetic order is undecided, since a rougher run with opposed spins, which are slight within the atomic spheres, ended near or below parallel spins and wasn't followed up. DFT often gives a metal weak moments that the real one lacks, so this one's may not be real."]}, "run_times": {"this_property": ["r²SCAN relaxation in a fixed cell, 8 runs (8 atoms, 432 k-points, spin-polarised): from 32 s (2 steps) to 2.3 min (3 steps) on 16 vCPUs, summing to 12 min."]}}